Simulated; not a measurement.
{"formula": "Mg4GeS6", "space_group": "Cc", "property": "electric field gradients and quadrupole couplings", "method": {"name": "r²SCAN", "program": "dft", "known_error": "In our tests on 74 crystals, 83 quadrupole couplings of various elements lay typically 10% from the measured ones, and within 25% four times in five, though small ones can be far off."}, "notes": ["The gradients are for atoms at rest. Vzz is the tensor's principal value of largest size. A coupling is the size of eQVzz/h, for the isotope's tabulated quadrupole moment Q (Stone, IAEA, INDC(NDS)-0833, 2021). A site's number counts its element's sites in the structure's order.", "The remaining notes are on the crystal's structure and ground state.", "The gap in r²SCAN is typically 20 to 30% too narrow, by our tests."], "caution": "Some of these results are doubtful; see the notes after them.", "values": {"sites": {"Mg1": {"Vzz_1e21_V_per_m2": 0.87, "asymmetry": 0.5, "Vzz_axis": "at 80° to its shortest bond (to S)", "isotope": "25Mg", "quadrupole_coupling_size_MHz": 4.17, "highest_NQR_line_MHz": 1.2}, "Mg2": {"Vzz_1e21_V_per_m2": 1.34, "asymmetry": 0.28, "Vzz_axis": "at 88° to its shortest bond (to S)", "isotope": "25Mg", "quadrupole_coupling_size_MHz": 6.44, "highest_NQR_line_MHz": 1.9}, "Mg3": {"Vzz_1e21_V_per_m2": 0.97, "asymmetry": 0.82, "Vzz_axis": "at 65° to its shortest bond (to S)", "isotope": "25Mg", "quadrupole_coupling_size_MHz": 4.69, "highest_NQR_line_MHz": 1.28}, "Mg4": {"Vzz_1e21_V_per_m2": 1.31, "asymmetry": 0.58, "Vzz_axis": "at 87° to its shortest bond (to S)", "isotope": "25Mg", "quadrupole_coupling_size_MHz": 6.3, "highest_NQR_line_MHz": 1.79}, "Ge": {"Vzz_1e21_V_per_m2": 2.12, "asymmetry": 0.65, "isotope": "73Ge", "quadrupole_coupling_size_MHz": 10.0, "highest_NQR_line_MHz": 1.61}, "S1": {"Vzz_1e21_V_per_m2": 11.8, "asymmetry": 0.25, "isotope": "33S", "quadrupole_coupling_size_MHz": 19.7, "highest_NQR_line_MHz": 9.97}, "S2": {"Vzz_1e21_V_per_m2": 13.1, "asymmetry": 0.32, "isotope": "33S", "quadrupole_coupling_size_MHz": 22.0, "highest_NQR_line_MHz": 11.2}, "S3": {"Vzz_1e21_V_per_m2": 11.6, "asymmetry": 0.16, "isotope": "33S", "quadrupole_coupling_size_MHz": 19.4, "highest_NQR_line_MHz": 9.75}, "S4": {"Vzz_1e21_V_per_m2": 1.06, "asymmetry": 0.72, "isotope": "33S", "quadrupole_coupling_size_MHz": 1.77, "highest_NQR_line_MHz": 0.96}, "S5": {"Vzz_1e21_V_per_m2": 12.9, "asymmetry": 0.31, "isotope": "33S", "quadrupole_coupling_size_MHz": 21.6, "highest_NQR_line_MHz": 11.0}, "S6": {"Vzz_1e21_V_per_m2": -1.57, "asymmetry": 0.98, "isotope": "33S", "quadrupole_coupling_size_MHz": 2.63, "highest_NQR_line_MHz": 1.51}}}, "structure": {"cell": {"a": 12.186, "b": 6.945, "c": 12.245, "beta": 110.26}, "sites": [["Mg", "4a", 0, 0.089, 0], ["Mg", "4a", 0.136, 0.3137, 0.3494], ["Mg", "4a", 0.3235, 0.385, 0.691], ["Mg", "4a", 0.3465, 0.1123, 0.0003], ["Ge", "4a", 0.0708, 0.2213, 0.7514], ["S", "4a", 0.123, 0.4786, 0.6768], ["S", "4a", 0.1395, 0.0423, 0.2034], ["S", "4a", 0.145, 0.2721, 0.9405], ["S", "4a", 0.3243, 0.2401, 0.5069], ["S", "4a", 0.3799, 0.2705, 0.1913], ["S", "4a", 0.4528, 0.2811, 0.887]], "relaxed_in": "r²SCAN", "starting_structure": "a calculated one from the Alexandria database"}, "ground_state": {"method": "r²SCAN", "program": "dft", "energy_above_hull_meV_per_atom": 60, "magnetic_order": "none"}, "notes_on_the_results": {"notes": ["Where the asymmetry is near 1, Vzz's sign and axis say little."]}, "run_times": {"this_property": ["r²SCAN single point with electric field gradients (22 atoms, 81 k-points): 14 s on 16 vCPUs (AMD EPYC)."]}}